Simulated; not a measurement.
{"formula": "La4RuCd", "space_group": "F-43m", "property": "shifts of the vibrations at Γ with pressure", "method": {"name": "harmonic modes at Γ, from force constants by perturbation theory in r²SCAN, in cells with 2% less and more volume, with the shape and atoms relaxed", "program": "The DFT code, with our own scripts for the modes and their slopes", "known_error": "In our only test on a metal, Sb, the slope was nearly twice the measured one, while in 14 insulators without moments, half of 62 measured slopes, all under 10 cm⁻¹ per GPa, were met within 0.4."}, "notes": ["A Grüneisen parameter is −d ln ν/d ln V, and a slope is that times the frequency over the bulk modulus, both at zero pressure and 0 K.", "A line whose frequency is imaginary or zero is given no shift.", "Under 50 cm⁻¹ neither a Grüneisen parameter nor a slope counts as a value, since a small error in the forces can change them much.", "In our tests, two codes' Grüneisen parameters differed by up to 0.15 for lines above 170 cm⁻¹, and mostly by up to 0.4 for those from 90 to 150, and none under 90 was compared. For a line near 90 cm⁻¹ that pressure softens fast, they were −5.9 and −4.4.", "A negative frequency is an imaginary one.", "The k-points can move a metal's low modes far: in our tests a denser mesh raised one by half in one metal, and made a large imaginary one real in another."], "caution": "Some of these results are doubtful; see the notes after them.", "structure": {"cell": {"a": 14.21}, "sites": [["La", "16e", 0.0961, 0.0961, 0.0961], ["La", "24f", 0.3088, 0, 0], ["La", "24g", 0.5613, 0.25, 0.25], ["Ru", "16e", 0.886, 0.886, 0.886], ["Cd", "16e", 0.3276, 0.3276, 0.3276]], "relaxed_in": "r²SCAN", "starting_structure": "a calculated one from the Materials Project"}, "values": {"highest_mode_slope_cm-1_per_GPa": null, "highest_mode_gruneisen_parameter": null, "least_gruneisen_parameter_of_modes_from_50_cm-1": null, "modes": [{"frequency_cm-1": -30, "symmetry": "T1", "allowed_in": "neither Raman nor infrared", "gruneisen_parameter": null, "slope_cm-1_per_GPa": null, "kinetic_energy_and_motion": "Ru 51%, La 49%"}, {"frequency_cm-1": 40, "symmetry": "T1", "allowed_in": "neither Raman nor infrared", "gruneisen_parameter": null, "slope_cm-1_per_GPa": null, "kinetic_energy_and_motion": "La 91%"}, {"frequency_cm-1": 42, "symmetry": "E", "allowed_in": "Raman", "gruneisen_parameter": null, "slope_cm-1_per_GPa": null, "kinetic_energy_and_motion": "La 97%"}, {"frequency_cm-1": 46, "symmetry": "T2", "allowed_in": "Raman and infrared", "gruneisen_parameter": null, "slope_cm-1_per_GPa": null, "kinetic_energy_and_motion": "La 56%, Ru 40%"}, {"frequency_cm-1": 48, "symmetry": "T1", "allowed_in": "neither Raman nor infrared", "gruneisen_parameter": null, "slope_cm-1_per_GPa": null, "kinetic_energy_and_motion": "La 76%, Ru 23%"}, {"frequency_cm-1": 55, "symmetry": "T1", "allowed_in": "neither Raman nor infrared", "gruneisen_parameter": null, "slope_cm-1_per_GPa": null, "kinetic_energy_and_motion": "La 80%"}, {"frequency_cm-1": 56, "symmetry": "T2", "allowed_in": "Raman and infrared", "gruneisen_parameter": null, "slope_cm-1_per_GPa": null, "kinetic_energy_and_motion": "La 66%, Cd 27%"}, {"frequency_cm-1": 57, "symmetry": "E", "allowed_in": "Raman", "gruneisen_parameter": null, "slope_cm-1_per_GPa": null, "kinetic_energy_and_motion": "Ru 75%"}, {"frequency_cm-1": 66, "symmetry": "E", "allowed_in": "Raman", "gruneisen_parameter": null, "slope_cm-1_per_GPa": null, "kinetic_energy_and_motion": "La 76%, Ru 15%"}, {"frequency_cm-1": 69, "symmetry": "T2", "allowed_in": "Raman and infrared", "gruneisen_parameter": null, "slope_cm-1_per_GPa": null, "kinetic_energy_and_motion": "La 91%"}, {"frequency_cm-1": 73, "symmetry": "T2", "allowed_in": "Raman and infrared", "gruneisen_parameter": null, "slope_cm-1_per_GPa": null, "kinetic_energy_and_motion": "Cd 36%, La 34%, Ru 30%"}, {"frequency_cm-1": 76, "symmetry": "T1", "allowed_in": "neither Raman nor infrared", "gruneisen_parameter": null, "slope_cm-1_per_GPa": null, "kinetic_energy_and_motion": "Cd 78%, La 22%"}, {"frequency_cm-1": 81, "symmetry": "T2", "allowed_in": "Raman and infrared", "gruneisen_parameter": null, "slope_cm-1_per_GPa": null, "kinetic_energy_and_motion": "La 59%, Cd 21%, Ru 20%"}, {"frequency_cm-1": 87, "symmetry": "E", "allowed_in": "Raman", "gruneisen_parameter": null, "slope_cm-1_per_GPa": null, "kinetic_energy_and_motion": "Cd 80%, La 17%"}, {"frequency_cm-1": 87, "symmetry": "A1", "allowed_in": "Raman", "gruneisen_parameter": null, "slope_cm-1_per_GPa": null, "kinetic_energy_and_motion": "La 89%"}, {"frequency_cm-1": 88, "symmetry": "T2", "allowed_in": "Raman and infrared", "gruneisen_parameter": null, "slope_cm-1_per_GPa": null, "kinetic_energy_and_motion": "La 63%, Ru 22%, Cd 15%"}, {"frequency_cm-1": 89, "symmetry": "T1", "allowed_in": "neither Raman nor infrared", "gruneisen_parameter": null, "slope_cm-1_per_GPa": null, "kinetic_energy_and_motion": "La 86%"}, {"frequency_cm-1": 89, "symmetry": "T2", "allowed_in": "Raman and infrared", "gruneisen_parameter": null, "slope_cm-1_per_GPa": null, "kinetic_energy_and_motion": "La 48%, Ru 45%"}, {"frequency_cm-1": 91, "symmetry": "T2", "allowed_in": "Raman and infrared", "gruneisen_parameter": null, "slope_cm-1_per_GPa": null, "kinetic_energy_and_motion": "Cd 53%, La 45%"}, {"frequency_cm-1": 98, "symmetry": "A1", "allowed_in": "Raman", "gruneisen_parameter": null, "slope_cm-1_per_GPa": null, "kinetic_energy_and_motion": "La 75%, Cd 18%"}, {"frequency_cm-1": 105, "symmetry": "T2", "allowed_in": "Raman and infrared", "gruneisen_parameter": null, "slope_cm-1_per_GPa": null, "kinetic_energy_and_motion": "La 76%"}, {"frequency_cm-1": 105, "symmetry": "T1", "allowed_in": "neither Raman nor infrared", "gruneisen_parameter": null, "slope_cm-1_per_GPa": null, "kinetic_energy_and_motion": "La 97%"}, {"frequency_cm-1": 107, "symmetry": "E", "allowed_in": "Raman", "gruneisen_parameter": null, "slope_cm-1_per_GPa": null, "kinetic_energy_and_motion": "La 96%"}, {"frequency_cm-1": 110, "symmetry": "A1", "allowed_in": "Raman", "gruneisen_parameter": null, "slope_cm-1_per_GPa": null, "kinetic_energy_and_motion": "Cd 78%"}, {"frequency_cm-1": 110, "symmetry": "T2", "allowed_in": "Raman and infrared", "gruneisen_parameter": null, "slope_cm-1_per_GPa": null, "kinetic_energy_and_motion": "La 94%"}, {"frequency_cm-1": 116, "symmetry": "A1", "allowed_in": "Raman", "gruneisen_parameter": null, "slope_cm-1_per_GPa": null, "kinetic_energy_and_motion": "La 75%, Ru 23%"}, {"frequency_cm-1": 124, "symmetry": "A1", "allowed_in": "Raman", "gruneisen_parameter": null, "slope_cm-1_per_GPa": null, "kinetic_energy_and_motion": "Ru 49%, La 48%"}, {"frequency_cm-1": 132, "symmetry": "T2", "allowed_in": "Raman and infrared", "gruneisen_parameter": null, "slope_cm-1_per_GPa": null, "kinetic_energy_and_motion": "La 97%"}], "bulk_modulus_GPa": 49}, "ground_state": {"method": "r²SCAN", "program": "dft", "energy_above_hull_meV_per_atom": 0, "magnetic_order": "none"}, "notes_on_the_results": {"notes": ["If it's really a metal, free electrons largely hide the infrared lines.", "An imaginary frequency means that in r²SCAN the crystal would distort along that vibration. Moving the atoms along the vibration at 30i cm⁻¹ would lower the space group to I-4, R3 or Cm, or further, depending on how its components are combined.", "No shift counts as a value, since the structure is unstable as calculated.", "Its harmonic spectrum, by frozen waves, has a mode of 27i cm⁻¹ at Γ, so the crystal may distort at 0 K, and all of this is for the undistorted structure."]}, "run_times": {"this_property": ["r²SCAN relaxation in a fixed cell, 3 runs (24 atoms, 5×5×5 k-mesh, 3 steps): 48 s to 2.0 min each on 16 vCPUs (Intel Xeon), summing to 3.8 min.", "r²SCAN DFPT Γ-point phonons with their ground state, 3 runs (24 atoms, 5×5×5 k-mesh): 65 min to 1.9 h each on 16 vCPUs (Intel Xeon), summing to 4.5 h.", "Together these used 73 vCPU-hours."]}}